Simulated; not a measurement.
{"material": "Na₀.₅Ag₀.₅NbO₃/NaTaO₃ on SrTiO₃(001)", "family": "junctions of perovskite oxides", "design": {"substrate": "SrTiO3", "face": "001", "first": "Na0.5Ag0.5NbO3", "second": "NaTaO3"}, "junction": "Na₀.₅Ag₀.₅NbO₃/NaTaO₃ on SrTiO₃(001)", "structure": "perovskite", "substrate": "SrTiO₃", "face": "(001)", "method": {"program": "dft", "version": "0.2.0 for most permittivities and relaxations of superlattices", "settings": "PAW at 520 eV. Each layer is relaxed in r²SCAN as a strained bulk crystal. Its band edges are those of a dielectric-dependent hybrid, which is PBE0 with its share of exact exchange set once to the inverse of the layer's electronic permittivity in r²SCAN. r²SCAN adds the shifts from a finer k-mesh and from spin–orbit coupling. The potentials at the atoms of an r²SCAN superlattice line up the two layers, whose middles are held while the interfaces relax, and the barriers are the mean of its two interfaces'."}, "check_against_measurements": {"summary": "The barrier for holes was compared with five measured junctions (Schafranek et al., 2011; Treske et al., 2015; Baniecki et al., 2017; Kim et al., 2019; Hoffmann et al., 2026), which are too few for a verdict. Two of the five are photoemission values that their authors think 0.3 and 0.4 eV too small, and two more junctions were left out since laboratories disagree. Its mean error was 0.58 eV in a value, more than the measured values' mean size of 0.34 eV, and 0.43 eV in a change between two junctions, which beats predicting no change (0.73 eV) only through one of the five. Two barriers calculated as 1.1 eV were measured as 0.16 and 0.30 eV, and one calculated as −0.54 eV as 0.15 eV. HSE06, which hadn't been chosen beforehand, did better on the same five, with 0.37 eV in a value and 0.16 eV in a change. The barrier for electrons did worse than predicting no change, with a mean error of 1.2 eV on six junctions, whose values were derived from valence offsets and gaps, or from tunnelling fits that their authors call underestimates (Kim et al., 2017 and 2019; Cho et al., 2021). Alloys and the gaps are unchecked.", "properties": {"barrier for holes": {"bar": "missed, with too few cases, an error in a change of 0.43 eV, against a bar of 0.35 and 0.73 for predicting no change, and an error in a value of 0.58 eV, against a bar of 0.17", "least_change_taken_as_resolved": "0.75 eV"}}, "failed": {"barrier for electrons": "an error in a change of 0.83 eV, against a bar of 0.13 and 0.27 for predicting no change"}}, "warnings": "An alloy is one small ordered cell, the interfaces are undoped, and the atoms don't vibrate. Whether a layer could be grown, or would relax its strain, separate or take another structure, is untested. Each bulk layer keeps a centre of inversion, so a ferroelectric is calculated unpolarised. The superlattice's free planes can polarise. In five junctions with a titanate, barring their moves in the plane changed the r²SCAN line-up by up to 0.05 eV. Relaxed in the DFT code's r²SCAN, eleven alloys' lattice constants lay from 0.1% below to 0.8% above the interpolated ones, so an alloy's strains can be out by that much. Two B cations in equal amounts are in rock-salt order, whose gap may be far from a random alloy's. The layers share an AO plane at one interface and a BO₂ plane at the other, and the barriers are the mean of the two. Those planes leave no charge even where the cations' valences differ, so any electron gas is left out.", "definitions": "The barrier for electrons is the second layer's conduction edge less the first's, and that for holes is the first's valence edge less the second's. Of the four methods, the last is the result, and the only one that the check against measurements speaks of. The substrate only sets the lattice in the plane. Strain is positive under tension, against a lattice that in an alloy is interpolated linearly between calculated ones.", "barriers_from_the_first_layer_into_the_second_eV": {"r²SCAN": {"electrons": 0.832, "holes": 0.695}, "HSE06": {"electrons": 0.918, "holes": 0.585}, "dielectric-dependent hybrid": {"electrons": 1.043, "holes": 0.932}, "that hybrid with spin–orbit coupling": {"electrons": 0.937, "holes": 1.028}}, "calculated_alignment": "straddling (type I)", "layers": [{"material": "Na₀.₅Ag₀.₅NbO₃", "is_an_ordered_model_of_an_alloy": true, "strains_along_the_cell_vectors_in_the_plane_percent": [0.02, 0.02], "principal_strains_in_the_plane_percent": [0.02, 0.02], "strain_along_the_growth_percent": 0.39, "mean_bonds_A": {"Nb–O": 1.989}, "mean_B_O_B_angles_degrees": {"in the plane": 158.3, "across the plane": 160.6}, "electronic_permittivity_r2scan": 6.39, "share_of_exact_exchange": 0.157, "orbitals_of_the_edges_r2scan": {"valence": {"O 2p": 0.421, "Ag 4d": 0.577}, "conduction": {"Nb 4d": 0.999}}, "gap_eV": {"r²SCAN": 1.638, "HSE06": 2.645, "dielectric-dependent hybrid": 2.578, "that hybrid with spin–orbit coupling": 2.487}, "structure_before_relaxing_A": {"symbols": ["O", "O", "O", "O", "O", "O", "O", "O", "O", "O", "O", "O", "Nb", "Nb", "Nb", "Nb", "Na", "Ag", "Na", "Ag"], "cell": [[5.524, 0.0, 0.0], [0.0, 5.524, 0.0], [0.0, 0.0, 7.810152]], "positions": [[1.2429, 1.5191, -0.195246], [4.0049, 1.2429, 0.195246], [1.5191, 4.2811, -0.195246], [4.2811, 4.0049, 0.195246], [0.276211, 0.0, 1.952538], [2.485789, 2.762, 1.952538], [1.2429, 1.5191, 4.100322], [4.0049, 1.2429, 3.709829], [1.5191, 4.2811, 4.100322], [4.2811, 4.0049, 3.709829], [-0.276211, 0.0, 5.857614], [3.038211, 2.762, 5.857614], [0.0, 0.0, 0.0], [2.762, 2.762, 0.0], [0.0, 0.0, 3.905076], [2.762, 2.762, 3.905076], [2.762, 0.0, 1.952538], [0.0, 2.762, 1.952538], [2.762, 0.0, 5.857614], [0.0, 2.762, 5.857614]]}, "structure_after_relaxing_A": {"symbols": ["O", "O", "O", "O", "O", "O", "O", "O", "O", "O", "O", "O", "Nb", "Nb", "Nb", "Nb", "Na", "Ag", "Na", "Ag"], "cell": [[5.524, 0.0, 0.0], [0.0, 5.524, 0.0], [0.0, 0.0, 7.841228]], "positions": [[1.200118, 1.561859, 7.505233], [3.911025, 1.149059, 0.002212], [1.612975, 4.374941, 7.839017], [4.323882, 3.962141, 0.335995], [0.205669, 0.265751, 1.960307], [2.493783, 2.560251, 1.960307], [1.200118, 1.561859, 4.256609], [3.911025, 1.149059, 3.918402], [1.612975, 4.374941, 3.922826], [4.323882, 3.962141, 3.584619], [5.318331, -0.265751, 5.880921], [3.030217, 2.963749, 5.880921], [0.0, 0.0, -0.0], [2.762, 2.762, -0.0], [0.0, 0.0, 3.920614], [2.762, 2.762, 3.920614], [2.78318, -0.02218, 1.960307], [0.037317, 2.723422, 1.960307], [2.74082, 0.02218, 5.880921], [-0.037317, 2.800578, 5.880921]]}}, {"material": "NaTaO₃", "is_an_ordered_model_of_an_alloy": false, "strains_along_the_cell_vectors_in_the_plane_percent": [0.62, 0.62], "principal_strains_in_the_plane_percent": [0.62, 0.62], "strain_along_the_growth_percent": -0.06, "mean_bonds_A": {"Ta–O": 1.984}, "mean_B_O_B_angles_degrees": {"in the plane": 158.7, "across the plane": 157.6}, "electronic_permittivity_r2scan": 4.75, "share_of_exact_exchange": 0.211, "orbitals_of_the_edges_r2scan": {"valence": {"O 2p": 0.993}, "conduction": {"O 2p": 0.014, "Ta 5d": 0.986}}, "gap_eV": {"r²SCAN": 3.165, "HSE06": 4.148, "dielectric-dependent hybrid": 4.553, "that hybrid with spin–orbit coupling": 4.452}, "structure_before_relaxing_A": {"symbols": ["O", "O", "O", "O", "O", "O", "O", "O", "O", "O", "O", "O", "Ta", "Ta", "Ta", "Ta", "Na", "Na", "Na", "Na"], "cell": [[5.524, 0.0, 0.0], [0.0, 5.524, 0.0], [0.0, 0.0, 7.736289]], "positions": [[1.2429, 1.5191, -0.193383], [4.0049, 1.2429, 0.193383], [1.5191, 4.2811, -0.193383], [4.2811, 4.0049, 0.193383], [0.276234, 0.0, 1.934072], [2.485766, 2.762, 1.934072], [1.2429, 1.5191, 4.061527], [4.0049, 1.2429, 3.674761], [1.5191, 4.2811, 4.061527], [4.2811, 4.0049, 3.674761], [-0.276234, 0.0, 5.802216], [3.038234, 2.762, 5.802216], [0.0, 0.0, 0.0], [2.762, 2.762, 0.0], [0.0, 0.0, 3.868144], [2.762, 2.762, 3.868144], [2.762, 0.0, 1.934072], [0.0, 2.762, 1.934072], [2.762, 0.0, 5.802216], [0.0, 2.762, 5.802216]]}, "structure_after_relaxing_A": {"symbols": ["O", "O", "O", "O", "O", "O", "O", "O", "O", "O", "O", "O", "Ta", "Ta", "Ta", "Ta", "Na", "Na", "Na", "Na"], "cell": [[5.524, 0.0, 0.0], [0.0, 5.524, 0.0], [0.0, 0.0, 7.760217]], "positions": [[1.204579, 1.555827, 7.489258], [3.966579, 1.206173, 0.270959], [1.557421, 4.317827, 7.489258], [4.319421, 3.968173, 0.270959], [0.378922, 0.065236, 1.940054], [2.383078, 2.827236, 1.940054], [1.204579, 1.555827, 4.151068], [3.966579, 1.206173, 3.609149], [1.557421, 4.317827, 4.151068], [4.319421, 3.968173, 3.609149], [5.145078, -0.065236, 5.820163], [3.140922, 2.696764, 5.820163], [0.0, 0.0, 0.0], [2.762, 2.762, 0.0], [0.0, 0.0, 3.880108], [2.762, 2.762, 3.880108], [2.784828, -0.115817, 1.940054], [-0.022828, 2.646183, 1.940054], [2.739172, 0.115817, 5.820163], [0.022828, 2.877817, 5.820163]]}}], "superlattice": {"thicknesses_A": {"Na₀.₅Ag₀.₅NbO₃": 21.6, "NaTaO₃": 25.2}, "atoms_held": [1, 3, 6, 8, 11, 14, 17, 20, 23, 26, 29, 31, 34, 36, 39, 42, 45, 48, 51, 53, 56, 59, 63, 66, 70, 73, 76, 79, 82, 85, 89, 92, 95, 98, 102, 105, 108, 111, 115, 118], "structure_before_relaxing_A": {"symbols": ["O", "O", "O", "O", "O", "O", "O", "O", "O", "O", "O", "O", "O", "O", "O", "O", "O", "O", "O", "O", "O", "O", "O", "O", "O", "O", "O", "O", "O", "O", "O", "O", "O", "Nb", "Nb", "Nb", "Nb", "Nb", "Nb", "Nb", "Nb", "Nb", "Nb", "Nb", "Na", "Na", "Na", "Ag", "Ag", "Ag", "Na", "Na", "Ag", "Ag", "Ag", "O", "O", "O", "O", "O", "O", "O", "O", "O", "O", "O", "O", "O", "O", "O", "O", "O", "O", "O", "O", "O", "O", "O", "O", "O", "O", "O", "O", "O", "O", "O", "O", "O", "O", "O", "O", "O", "O", "O", "Ta", "Ta", "Ta", "Ta", "Ta", "Ta", "Ta", "Ta", "Ta", "Ta", "Ta", "Ta", "Ta", "Na", "Na", "Na", "Na", "Na", "Na", "Na", "Na", "Na", "Na", "Na", "Na", "Na"], "cell": [[5.524, 0.0, 0.0], [0.0, 5.524, 0.0], [0.0, 0.0, 46.784082]], "positions": [[1.200118, 1.561859, 46.448087], [1.200118, 1.561859, 7.505233], [1.200118, 1.561859, 15.346461], [3.911025, 1.149059, 7.84344], [3.911025, 1.149059, 15.684668], [1.612975, 4.374941, 46.781871], [1.612975, 4.374941, 7.839017], [1.612975, 4.374941, 15.680245], [4.323882, 3.962141, 8.177223], [4.323882, 3.962141, 16.018451], [0.205669, 0.265751, 1.960307], [0.205669, 0.265751, 9.801535], [0.205669, 0.265751, 17.642763], [2.493783, 2.560251, 1.960307], [2.493783, 2.560251, 9.801535], [2.493783, 2.560251, 17.642763], [1.200118, 1.561859, 4.256609], [1.200118, 1.561859, 12.097837], [1.200118, 1.561859, 19.939065], [3.911025, 1.149059, 3.918402], [3.911025, 1.149059, 11.75963], [3.911025, 1.149059, 19.600858], [1.612975, 4.374941, 3.922826], [1.612975, 4.374941, 11.764054], [1.612975, 4.374941, 19.605282], [4.323882, 3.962141, 3.584619], [4.323882, 3.962141, 11.425847], [4.323882, 3.962141, 19.267075], [5.318331, 5.258249, 5.880921], [5.318331, 5.258249, 13.722149], [3.030217, 2.963749, 5.880921], [3.030217, 2.963749, 13.722149], [3.030217, 2.963749, 21.563377], [0.0, 0.0, -0.0], [0.0, 0.0, 7.841228], [0.0, 0.0, 15.682456], [2.762, 2.762, 7.841228], [2.762, 2.762, 15.682456], [0.0, 0.0, 3.920614], [0.0, 0.0, 11.761842], [0.0, 0.0, 19.60307], [2.762, 2.762, 3.920614], [2.762, 2.762, 11.761842], [2.762, 2.762, 19.60307], [2.78318, 5.50182, 1.960307], [2.78318, 5.50182, 9.801535], [2.78318, 5.50182, 17.642763], [0.037317, 2.723422, 1.960307], [0.037317, 2.723422, 9.801535], [0.037317, 2.723422, 17.642763], [2.74082, 0.02218, 5.880921], [2.74082, 0.02218, 13.722149], [5.486683, 2.800578, 5.880921], [5.486683, 2.800578, 13.722149], [5.486683, 2.800578, 21.563377], [1.204579, 1.555827, 23.232472], [1.204579, 1.555827, 30.992689], [1.204579, 1.555827, 38.752906], [3.966579, 1.206173, 23.77439], [3.966579, 1.206173, 31.534607], [3.966579, 1.206173, 39.294824], [3.966579, 1.206173, 0.270959], [1.557421, 4.317827, 23.232472], [1.557421, 4.317827, 30.992689], [1.557421, 4.317827, 38.752906], [4.319421, 3.968173, 23.77439], [4.319421, 3.968173, 31.534607], [4.319421, 3.968173, 39.294824], [4.319421, 3.968173, 0.270959], [0.378922, 0.065236, 25.443485], [0.378922, 0.065236, 33.203702], [0.378922, 0.065236, 40.963919], [2.383078, 2.827236, 25.443485], [2.383078, 2.827236, 33.203702], [2.383078, 2.827236, 40.963919], [1.204579, 1.555827, 27.654499], [1.204579, 1.555827, 35.414716], [1.204579, 1.555827, 43.174933], [3.966579, 1.206173, 27.11258], [3.966579, 1.206173, 34.872797], [3.966579, 1.206173, 42.633014], [1.557421, 4.317827, 27.654499], [1.557421, 4.317827, 35.414716], [1.557421, 4.317827, 43.174933], [4.319421, 3.968173, 27.11258], [4.319421, 3.968173, 34.872797], [4.319421, 3.968173, 42.633014], [5.145078, 5.458764, 21.563377], [5.145078, 5.458764, 29.323594], [5.145078, 5.458764, 37.083811], [5.145078, 5.458764, 44.844028], [3.140922, 2.696764, 29.323594], [3.140922, 2.696764, 37.083811], [3.140922, 2.696764, 44.844028], [0.0, 0.0, 23.503431], [0.0, 0.0, 31.263648], [0.0, 0.0, 39.023865], [2.762, 2.762, 23.503431], [2.762, 2.762, 31.263648], [2.762, 2.762, 39.023865], [2.762, 2.762, 0.0], [0.0, 0.0, 27.383539], [0.0, 0.0, 35.143756], [0.0, 0.0, 42.903973], [2.762, 2.762, 27.383539], [2.762, 2.762, 35.143756], [2.762, 2.762, 42.903973], [2.784828, 5.408183, 25.443485], [2.784828, 5.408183, 33.203702], [2.784828, 5.408183, 40.963919], [5.501172, 2.646183, 25.443485], [5.501172, 2.646183, 33.203702], [5.501172, 2.646183, 40.963919], [2.739172, 0.115817, 21.563377], [2.739172, 0.115817, 29.323594], [2.739172, 0.115817, 37.083811], [2.739172, 0.115817, 44.844028], [0.022828, 2.877817, 29.323594], [0.022828, 2.877817, 37.083811], [0.022828, 2.877817, 44.844028]]}, "structure_after_relaxing_A": {"symbols": ["O", "O", "O", "O", "O", "O", "O", "O", "O", "O", "O", "O", "O", "O", "O", "O", "O", "O", "O", "O", "O", "O", "O", "O", "O", "O", "O", "O", "O", "O", "O", "O", "O", "Nb", "Nb", "Nb", "Nb", "Nb", "Nb", "Nb", "Nb", "Nb", "Nb", "Nb", "Na", "Na", "Na", "Ag", "Ag", "Ag", "Na", "Na", "Ag", "Ag", "Ag", "O", "O", "O", "O", "O", "O", "O", "O", "O", "O", "O", "O", "O", "O", "O", "O", "O", "O", "O", "O", "O", "O", "O", "O", "O", "O", "O", "O", "O", "O", "O", "O", "O", "O", "O", "O", "O", "O", "O", "Ta", "Ta", "Ta", "Ta", "Ta", "Ta", "Ta", "Ta", "Ta", "Ta", "Ta", "Ta", "Ta", "Na", "Na", "Na", "Na", "Na", "Na", "Na", "Na", "Na", "Na", "Na", "Na", "Na"], "cell": [[5.524, 0.0, 0.0], [0.0, 5.524, 0.0], [0.0, 0.0, 46.784082]], "positions": [[1.180027, 1.558469, 46.444987], [1.200118, 1.561859, 7.505233], [1.190781, 1.587929, 15.333842], [3.911025, 1.149059, 7.84344], [3.919111, 1.163372, 15.713452], [1.566259, 4.322043, 46.604436], [1.612975, 4.374941, 7.839017], [1.665857, 4.423657, 15.639971], [4.323882, 3.962141, 8.177223], [4.350688, 3.963441, 16.026491], [0.298426, 0.19845, 1.961386], [0.205669, 0.265751, 9.801535], [0.245608, 0.243716, 17.640002], [2.440649, 2.684819, 1.967258], [2.493783, 2.560251, 9.801535], [2.451472, 2.65301, 17.631395], [1.187644, 1.593363, 4.25963], [1.200118, 1.561859, 12.097837], [1.174319, 1.583369, 19.926592], [3.920888, 1.16887, 3.851617], [3.911025, 1.149059, 11.75963], [3.864244, 1.096001, 19.490332], [1.66416, 4.421583, 4.001891], [1.612975, 4.374941, 11.764054], [1.60361, 4.370721, 19.691623], [4.351169, 3.965855, 3.581946], [4.323882, 3.962141, 11.425847], [4.329219, 3.94108, 19.269688], [5.293118, 5.287727, 5.87997], [5.318331, 5.258249, 13.722149], [3.044642, 2.949341, 5.882116], [3.030217, 2.963749, 13.722149], [3.078896, 2.843536, 21.544576], [-0.016005, 0.111017, -0.001657], [0.0, 0.0, 7.841228], [0.041092, -0.14185, 15.698639], [2.762, 2.762, 7.841228], [2.740578, 2.636037, 15.661528], [0.038336, -0.144814, 3.906887], [0.0, 0.0, 11.761842], [0.136855, 0.020577, 19.615746], [2.73251, 2.637602, 3.935912], [2.762, 2.762, 11.761842], [2.907979, 2.711652, 19.566563], [2.785473, 5.42684, 1.98855], [2.78318, 5.50182, 9.801535], [2.8599, 5.36806, 17.626322], [0.003826, 2.681784, 1.951996], [0.037317, 2.723422, 9.801535], [0.0411, 2.688458, 17.638432], [2.777005, -0.029849, 5.906093], [2.74082, 0.02218, 13.722149], [5.463222, 2.778845, 5.895434], [5.486683, 2.800578, 13.722149], [5.532886, 2.838033, 21.562633], [1.201675, 1.582099, 23.239349], [1.204579, 1.555827, 30.992689], [1.203138, 1.558233, 38.750434], [3.968678, 1.208141, 23.697994], [3.966579, 1.206173, 31.534607], [3.964102, 1.20527, 39.29168], [3.87976, 1.123279, 0.168527], [1.626891, 4.384446, 23.333276], [1.557421, 4.317827, 30.992689], [1.55746, 4.319191, 38.760312], [4.333365, 3.979612, 23.830773], [4.319421, 3.968173, 31.534607], [4.320073, 3.968765, 39.295212], [4.330488, 3.933101, 0.287652], [0.356683, 0.118636, 25.446246], [0.378922, 0.065236, 33.203702], [0.372851, 0.078076, 40.965253], [2.40056, 2.789684, 25.44224], [2.383078, 2.827236, 33.203702], [2.388928, 2.813985, 40.966756], [1.196744, 1.561227, 27.66734], [1.204579, 1.555827, 35.414716], [1.198041, 1.569237, 43.186433], [3.953411, 1.191881, 27.131379], [3.966579, 1.206173, 34.872797], [3.960472, 1.203031, 42.66632], [1.561627, 4.320648, 27.630092], [1.557421, 4.317827, 35.414716], [1.57288, 4.335476, 43.157783], [4.326237, 3.959327, 27.108714], [4.319421, 3.968173, 34.872797], [4.330546, 3.964028, 42.622583], [5.220674, 5.367399, 21.550764], [5.148002, 5.451117, 29.324612], [5.145078, 5.458764, 37.083811], [5.16952, 5.398753, 44.845508], [3.13966, 2.705564, 29.324138], [3.140922, 2.696764, 37.083811], [3.127999, 2.739524, 44.852455], [0.025805, -0.061028, 23.506503], [0.0, 0.0, 31.263648], [-0.000417, 0.003892, 39.024188], [2.766616, 2.721673, 23.503321], [2.762, 2.762, 31.263648], [2.763378, 2.763894, 39.025029], [2.778621, 2.83398, 0.010733], [0.003325, -0.005749, 27.385872], [0.0, 0.0, 35.143756], [3.5e-05, 0.022861, 42.907098], [2.766638, 2.749861, 27.383755], [2.762, 2.762, 35.143756], [2.765883, 2.788815, 42.908535], [2.792998, 5.388008, 25.427861], [2.784828, 5.408183, 33.203702], [2.782509, 5.423768, 40.972196], [5.509871, 2.610785, 25.452324], [5.501172, 2.646183, 33.203702], [5.507861, 2.65854, 40.961901], [2.821464, -0.00139, 21.529519], [2.740944, 0.109199, 29.318053], [2.739172, 0.115817, 37.083811], [2.734469, 0.152123, 44.867083], [0.022375, 2.877529, 29.327267], [0.022828, 2.877817, 37.083811], [0.026655, 2.950562, 44.840867]]}}, "run_times": ["r²SCAN relaxation of a strained layer in the DFT code, 4 runs (20 atoms): 19 to 58 s each on 16 vCPUs (AMD EPYC, Intel Xeon).", "r²SCAN bands and permittivity of a strained layer in the DFT code, 2 runs (20 atoms): 45 to 65 s each on 16 vCPUs (AMD EPYC).", "r²SCAN, HSE06, dielectric-dependent hybrid and spin–orbit levels of a strained layer in the DFT code, 2 runs (20 atoms): 133 to 151 s each on 16 vCPUs (AMD EPYC).", "r²SCAN relaxation of the superlattice (120 atoms): 365 s on 16 vCPUs (Intel Xeon)."]}